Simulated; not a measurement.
{"formula": "Na2Ga2GeO6", "space_group": "C2/m", "property": "point defect", "of": {"defect": "O vacancy", "site": ["O", "8j", 0.222, 0.1626, 0.6887]}, "method": {"name": "HSE06 supercell at one k-point, with the atoms held where r²SCAN left them after a search in PBEsol, and corrected for its size", "program": "VASP 6.6.1, with our DFT code for the band gap and the permittivities, and pydefect 0.10.1 for the correction", "known_error": "Seven anion vacancies' levels were 0.5 eV from measured ones on average."}, "notes": ["The remaining notes are on the crystal's structure and ground state.", "The gap in r²SCAN is typically 20 to 30% too narrow, by our tests."], "caution": "Some of these results are doubtful; see the notes after them.", "structure": {"cell": {"a": 5.074, "b": 8.725, "c": 5.719, "beta": 107.57}, "sites": [["Na", "4g", 0, 0.1696, 0], ["Ga", "4h", 0, 0.3344, 0.5], ["Ge", "2c", 0, 0, 0.5], ["O", "4i", 0.254, 0, 0.3145], ["O", "8j", 0.222, 0.1626, 0.6887]], "relaxed_in": "r²SCAN", "starting_structure": "a calculated one from the Alexandria database"}, "values": {"host_band_gap_eV": 5.15, "stable_charges": [2, 1, 0], "further_charges_may_be_stable": true, "transition_levels": [{"charges": "+2/+1", "above_valence_band_eV": 3.07, "below_conduction_band_eV": 2.08}, {"charges": "+1/0", "above_valence_band_eV": 3.22, "below_conduction_band_eV": 1.93}]}, "ground_state": {"method": "r²SCAN", "program": "our DFT code", "energy_above_hull_meV_per_atom": 12, "magnetic_order": "none"}, "notes_on_the_results": {"notes": ["Charges from +2 to 0 were calculated, in a supercell of 88 atoms whose images lie 10.1 Å apart. There, at one mean-value k-point, away from Γ, VASP relaxed seven defect structures with PBEsol, and then, with r²SCAN, the best at each charge that the defect held. A relaxation stops, often at its first step in the second functional, once it is predicted to gain under 4 meV more in the first or 8 meV in the second, and that gain is counted. One that runs out of steps may have up to 50 meV left. The size correction (after Kumagai and Oba) uses a static permittivity of 5.2 to 11.1 by axis. Of two sites it is on the one that is lowest at a charge of +2, by 0.32 eV in PBEsol. Its other charges were started only there, and on another site its levels may differ.", "VASP then ran HSE06 on three of the defect's structures and on the perfect cell, with the atoms held. Those are the states that were stable in r²SCAN or might become so, and the hybrid hasn't tested any other charge. The valence-band top is the perfect cell's highest level, moved by r²SCAN's step from its k-point to the true top, and the gap of 5.2 eV is HSE06's by our DFT code.", "As the Fermi level rises through the gap, the defect's charge goes from +2 to +1, then 0. (+2/+1) lies 3.07 eV above the valence-band top and 2.08 eV below the conduction-band bottom. (+1/0) lies 3.22 eV above the valence-band top and 1.93 eV below the conduction-band bottom. No negative state was found to be stable in the gap.", "Counting from the valence-band top, the study from r²SCAN's energies, in the same gap, has (+2/+1) at 2.90 eV; (+1/0) at 3.17 eV.", "At a charge of +2, its nearest Ge (at first 1.93 Å away) moves about 0.25 Å outwards, and its 2 nearest Ga (at first 1.99 to 2.02 Å away) move about 0.25 Å outwards. At a charge of +1, with one unpaired electron and 50% of the atoms' spin on one Ge and two O, its nearest Ge (at first 1.93 Å away) moves about 0.05 Å outwards, and its 2 nearest Ga (at first 1.99 to 2.02 Å away) move about 0.1 Å outwards. At a charge of 0, its nearest Ge (at first 1.93 Å away) moves about 0.15 Å inwards, and its 2 nearest Ga (at first 1.99 to 2.02 Å away) move about 0.05 Å outwards.", "No run was made at a negative charge, since the search stops where PBEsol shows no level of the defect's own for more electrons, so such a state isn't ruled out.", "The charge +1 is stable by only 0.08 eV, which is within this method's error, so it may not be stable at all. HSE06 often makes so wide a gap too narrow, by a few tenths of an eV or, in the widest, by over 2 eV, so levels may lie further from one edge or both than is given, and one just inside the true gap may be missed."]}, "run_times": {"this_property": ["Our DFT code, r²SCAN single point (11 atoms, 84 k-points): 10 s on 4 vCPUs (Intel Xeon).", "Our DFT code, HSE06 single point with band energies (11 atoms, 45 k-points, bands at 3 k-points): 18 s on 16 vCPUs (AMD EPYC).", "Our DFT code, r²SCAN single point with band energies (11 atoms, 180 k-points, bands at 4 k-points): 20 s on 4 vCPUs (Intel Xeon).", "Our DFT code, r²SCAN DFPT Γ-point phonons, permittivity and Born charges with their ground state (11 atoms, 84 k-points, further k-points of its own for the field's response): 32 s on 16 vCPUs (Intel Xeon).", "pydefect, finite-size charge corrections, 9 runs: 2 to 3 s each on 4 vCPUs, summing to 19 s.", "Its runs, timed or not, include those on the perfect crystal, and the semilocal search for the defect's structures."]}}